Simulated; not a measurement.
{"formula": "YB", "space_group": "Pnma", "property": "relaxed structure and formation energy", "method": {"name": "r²SCAN", "program": "dft", "known_error": "On alloys and other crystals with few anions or none in our tests, it missed measured formation enthalpies by 0.05 eV per atom and volumes by 1.5% on average. Its competing phases and elements may have used any of our builds. Put on one zero, their energies agreed within 0.13 meV per atom in nine of ten, but about one magnetic run in fifty ended in another state."}, "notes": ["A learned potential took the relaxation's first steps, and DFT finished it. No distortion of lower symmetry was looked for, except any that an order of spins or orbitals brings, so the crystal may be unstable against one.", "The hull is built from a list of measured and predicted phases of these elements, in the same method. Most of those were relaxed by a learned potential and then loosely by DFT, which in a few left the potential's cell as it was.", "In our tests the cohesive energies of 22 transition metals missed by 0.4 eV per atom on average, and a compound carries its elements' errors in proportion.", "A label such as Y1 counts that element's sites, in the structure's order."], "caution": "Some of these results are doubtful; see the notes after them.", "values": {"formation_energy_eV_per_atom": -0.42, "energy_above_hull_meV_per_atom": 52, "cohesive_energy_eV_per_atom": 5.58, "band_gap_eV": 0.0, "states_at_fermi_level_per_eV_per_atom": 0.24, "unenhanced_sommerfeld_coefficient_mJ_per_K2_per_mol_of_atoms": 0.56, "density_g_per_cm3": 4.52, "volume_Å3_per_atom": 18.33, "magnetic_order": "antiferromagnetic", "kind_of_order_is_decided_in_this_method": true, "net_moment_μB_per_formula_unit": 0.0, "dimensions_of_bonding": 3, "is_polar": false, "nearest_neighbours_Å": {"B–B": 1.71, "Y–B": 2.59}, "neighbours": {"Y1": "6 B (2 at 2.63, 2 at 2.87 and 2 at 2.91 Å) and 4 Y (2 at 3.30, 1 at 3.44 and 1 at 3.47 Å)", "Y2": "6 B (2 at 2.59, 2 at 2.62 and 2 at 2.73 Å) and 4 Y (2 at 3.30, 1 at 3.44 and 1 at 3.47 Å)", "B": "2 B at 1.71 and 1.72 Å (134° apart) and 6 Y at 2.59 to 2.91 Å"}, "lowest_mixture_of_other_formulas": [{"formula": "YB2", "space_group": "P6/mmm", "share_of_atoms": 0.75, "formation_energy_eV_per_atom": -0.629, "structure_is_from": "the Materials Project"}, {"formula": "Y", "share_of_atoms": 0.25}], "energy_above_that_mixture_meV_per_atom": 52}, "structure": {"cell": {"a": 7.482, "b": 5.824, "c": 6.731}, "sites": [["Y", "4c", 0.0944, 0.25, 0.1944], ["Y", "4c", 0.1972, 0.25, 0.6965], ["B", "8d", 0.0812, 0.6027, 0.4923]], "relaxed_in": "r²SCAN", "before_relaxation": {"source": "a calculated one from the Alexandria database", "space_group": "Pnma", "cell": {"a": 7.485, "b": 5.819, "c": 6.734}, "sites": [["Y", "4c", 0.091, 0.25, 0.1929], ["Y", "4c", 0.1988, 0.25, 0.6967], ["B", "8d", 0.08, 0.6028, 0.4904]]}}, "notes_on_the_results": {"notes": ["The states at the Fermi level are averaged over about 0.1 eV. Its bands overlap so little that this average may be what gives it most of them, so they and the Sommerfeld coefficient are only rough.", "The formation energy is relative to hcp Y (ferromagnetic in r²SCAN, unlike the real metal; the moments lower that metal by about 40 meV per Y atom) and α-rhombohedral B.", "Another structure of this formula, one from Alexandria in space group Cmcm, lies 34 meV per atom below the crystal. That structure has a formation energy of −0.454 eV per atom and 18.4 Å³ per atom, and is listed with 4 atoms in its primitive cell. On its own mesh of k-points, that structure's gap is zero in r²SCAN.", "Only some starts reach its moments, and DFT often gives such a metal moments that the real one lacks, so this one's may not be real.", "It has no gap, as the valence and conduction bands overlap, by at least 0.18 eV."]}, "run_times": {"relaxation_and_ground_state": ["The learned potential PET-MAD, first guess at the structure, which DFT may not use (16 atoms): 16 s on 4 vCPUs (AMD EPYC).", "r²SCAN single point, 2 runs (16 atoms): 11 s (120 k-points, light settings) and 23 s (36 k-points, spin-polarised) on 4 vCPUs (AMD EPYC).", "r²SCAN single point, 11 runs (16 atoms): from 9 s (300 k-points) to 46 s (300 k-points, spin-polarised) on 16 vCPUs (AMD EPYC), summing to 3.4 min.", "r²SCAN relaxation, 2 runs (16 atoms): 15 s (150 k-points, 6 steps) and 41 s (144 k-points, spin-polarised, 5 steps) on 16 vCPUs (AMD EPYC).", "r²SCAN single point with band energies, 3 runs (16 atoms, 300 k-points, spin-polarised): from 38 s (bands at 17 k-points) to 56 s (bands at 148 k-points) on 16 vCPUs (AMD EPYC), summing to 2.3 min.", "Together these used 1.8 vCPU-hours."]}}